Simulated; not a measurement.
{"formula": "SiAs2", "space_group": "C2/m", "property": "orbital make-up of the electronic states", "method": {"name": "r²SCAN+rVV10, with Löwdin's projections of the states", "program": "our DFT code", "known_error": "In our tests on 61 crystals, our DFT code and VASP agreed within 0.05 eV on a centre and 1 point on a share nine times in ten, but another choice of orbitals often changes a share by 10 to 60% of itself, and typically moves a centre by 0.1 eV, or by 0.3 for an early metal's d and 0.7 for a metal's p."}, "notes": ["Our DFT code projects the states on free atoms' orbitals, made orthogonal by Löwdin's method, and our own script averages over energy, so counts and shares are approximate.", "A shell's centre is the mean energy of the middle 80% of its filled states, over all its element's atoms, and its marks are the means around their 10% and 90% points. Its count includes its share of the bonds, so a formally empty shell has one too.", "Energies are from the valence-band top, and states are counted down to −17 eV. A shell may have gaps between its marks, so its centre is a mean and needn't be a level. Weight in a distant band can pull a mark far out, and the centre too.", "The shares of the highest filled and the lowest empty state are means over any states that are degenerate with them. Those within 0.3 eV can differ, since a flatter band nearby can outweigh that state."], "caution": "Some of these results are doubtful; see the notes after them.", "values": {"filled_shells": {"Si 3p": {"electrons_per_atom": 2.4, "centre_eV": null, "lower_mark_eV": null, "upper_mark_eV": -1.6}, "As 4s": {"electrons_per_atom": 1.7, "centre_eV": -10.41, "lower_mark_eV": -13.6, "upper_mark_eV": -3.9}, "As 4p": {"electrons_per_atom": 3.4, "centre_eV": -3.26, "lower_mark_eV": -7.8, "upper_mark_eV": -1.2}}, "shares_within_0.3_eV_of_the_valence_band_top_percent": {"As 4p": 85, "As 4s": 9, "Si 3p": 4, "the rest": 3}, "shares_within_0.3_eV_of_the_conduction_band_bottom_percent": {"As 4p": 41, "Si 3p": 18, "As 4s": 3, "the rest": 38}, "shares_of_the_highest_filled_state_percent": {"As 4p": 86, "As 4s": 8, "Si 3p": 1, "the rest": 5}, "shares_of_the_lowest_empty_state_percent": {"As 4p": 45, "Si 3p": 14, "the rest": 41}}, "structure": {"cell": {"a": 12.153, "b": 3.645, "c": 6.917, "beta": 111.79}, "sites": [["Si", "4i", 0.1951, 0, 0.1123], ["As", "4i", 0.1743, 0, 0.4405], ["As", "4i", 0.3943, 0, 0.1137]], "relaxed_in": "r²SCAN+rVV10", "starting_structure": "a calculated one from the Alexandria database"}, "ground_state": {"method": "r²SCAN+rVV10", "program": "our DFT code", "energy_above_hull_meV_per_atom": 87, "magnetic_order": "none"}, "notes_on_the_results": {"notes": ["Part of Si 3p lies far down, among the s bands, which pull its lower mark down to −12.1 eV, and can pull its centre too, which comes out at −5.12 eV, so neither is given as a value.", "The rest of the states lies in shells that aren't named, such as most elements' outer s, or in no orbital, as between the atoms. At the lowest empty state it is so large that the named shells are a poor description.", "The remaining notes are on the crystal's structure and ground state.", "The crystal lies 87 meV per atom above another structure of this formula, one from the Materials Project in space group Pbam.", "At its size, the gap in r²SCAN+rVV10 is typically 20 to 40% too narrow, by our tests, and can be under half the real one."]}, "run_times": {"this_property": ["Our DFT code, r²SCAN+rVV10 single point with density of states (6 atoms, 405 k-points, 2,304-point k-mesh for the density of states): 30 s on 16 vCPUs (Intel Xeon)."]}}